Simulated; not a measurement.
{"formula": "Rh4IrIn5", "space_group": "P4/mmm", "property": "orbital make-up of the electronic states", "method": {"name": "r²SCAN, with Löwdin's projections of the states", "program": "our DFT code", "known_error": "In our tests on 61 crystals, our DFT code and VASP agreed within 0.05 eV on a centre and 1 point on a share nine times in ten, but another choice of orbitals often changes a share by 10 to 60% of itself, and typically moves a centre by 0.1 eV, or by 0.3 for an early metal's d and 0.7 for a metal's p."}, "notes": ["Our DFT code projects the states on free atoms' orbitals, made orthogonal by Löwdin's method, and our own script averages over energy, so counts and shares are approximate.", "A shell's centre is the mean energy of the middle 80% of its filled states, over all its element's atoms, and its marks are the means around their 10% and 90% points. Its count includes its share of the bonds, so a formally empty shell has one too.", "Energies are from the Fermi level, and states are counted down to −12 eV, or −17 for In 5s and In 5p. A shell may have gaps between its marks, so its centre is a mean and needn't be a level. Weight in a distant band can pull a mark far out, and the centre too.", "Densities of states are of both spins, and are converged to about 5%, except beside narrow peaks and in dips. Those at the Fermi level are averaged over about 0.1 eV, so beside a steep edge they take in its tail.", "The rest of the states lies in shells that aren't named, such as most elements' outer s, or in no orbital, as between the atoms. Most metals' empty p shells aren't projected on, so their neighbours' counts and shares take in part of that weight.", "These states are calculated without spin–orbit coupling, which would split In 5p and Ir 5d."], "values": {"filled_shells": {"Rh 4d": {"electrons_per_atom": 8.5, "centre_eV": -2.46, "lower_mark_eV": -4.5, "upper_mark_eV": -1.2}, "Ir 5d": {"electrons_per_atom": 8.2, "centre_eV": -2.7, "lower_mark_eV": -5.0, "upper_mark_eV": -1.2}, "In 5s": {"electrons_per_atom": 0.9, "centre_eV": -7.04, "lower_mark_eV": -9.4, "upper_mark_eV": -4.4}, "In 5p": {"electrons_per_atom": 2.0, "centre_eV": -4.3, "lower_mark_eV": -8.0, "upper_mark_eV": -1.5}}, "states_at_the_fermi_level_per_eV_per_atom": 0.3, "mean_states_per_eV_per_atom_in_ranges_from_the_fermi_level": {"−1.5 to 0 eV": 0.61, "−0.3 to 0 eV": 0.34, "0 to 0.3 eV": 0.32, "0 to 1.5 eV": 0.42}, "shares_at_the_fermi_level_percent": {"Rh 4d": 55, "In 5p": 24, "Ir 5d": 11, "In 5s": 3, "the rest": 8}, "states_at_the_fermi_level_per_eV_per_atom_of_its_element": {"Rh 4d": 0.42, "Ir 5d": 0.33, "In 5s": 0.02, "In 5p": 0.15}}, "structure": {"cell": {"a": 3.134, "c": 16.8}, "sites": [["Rh", "2g", 0, 0, 0.2023], ["Rh", "2g", 0, 0, 0.4009], ["Ir", "1a", 0, 0, 0], ["In", "1d", 0.5, 0.5, 0.5], ["In", "2h", 0.5, 0.5, 0.1021], ["In", "2h", 0.5, 0.5, 0.3012]], "relaxed_in": "r²SCAN", "starting_structure": "a calculated one from the Alexandria database"}, "ground_state": {"method": "r²SCAN", "program": "our DFT code", "energy_above_hull_meV_per_atom": 16, "magnetic_order": "none"}, "notes_on_the_results": {"notes": ["Within 1.5 eV of the Fermi level the density of states, per eV and atom and averaged over about 0.1 eV, is highest (2.08) at the lower end of that range. Within 1.5 eV of the Fermi level it is lowest (0.28) at −0.55 eV."]}, "run_times": {"this_property": ["Our DFT code, r²SCAN single point with density of states (10 atoms, 363 k-points, 1,764-point k-mesh for the density of states): 19 s on 16 vCPUs (AMD EPYC)."]}}